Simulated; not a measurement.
{"formula": "AcReN2H", "space_group": "P4/mmm", "property": "relaxed structure and formation energy", "method": {"name": "r²SCAN", "program": "our DFT code", "known_error": "On compounds other than oxides and halides in our tests, it missed measured formation enthalpies by 0.06 eV per atom and volumes by 1.6% on average."}, "notes": ["A learned potential took the relaxation's first steps, and DFT finished it. No distortion of lower symmetry was looked for, except any that an order of spins or orbitals brings, so the crystal may be unstable against one.", "The values with spin–orbit coupling rest on a further run, with no atom moved. All the others leave it out. In our tests on six compounds, our DFT code and VASP differed by 0.01 eV per atom on average in the coupling's effect on the formation energy.", "The hull is built from a list of measured and predicted phases of these elements, in the same method. Most of those were relaxed by a learned potential and then loosely by DFT, which in a few left the potential's cell as it was.", "In our tests the cohesive energies of 22 transition metals missed by 0.4 eV per atom on average, and a compound carries its elements' errors in proportion.", "The states at the Fermi level are averaged over about 0.1 eV.", "The formation energy leaves out zero-point energy, which matters with so much hydrogen.", "The formation energy is relative to fcc Ac, hcp Re, N₂ molecules and H₂ molecules.", "Our list of phases has no other structure of this formula, so none was compared.", "Actinium has no stable isotope, so this crystal is radioactive."], "values": {"formation_energy_eV_per_atom": -0.816, "energy_above_hull_meV_per_atom": 13, "cohesive_energy_eV_per_atom": 5.41, "band_gap_eV": 0.0, "states_at_fermi_level_per_eV_per_atom": 0.24, "unenhanced_sommerfeld_coefficient_mJ_per_K2_per_mol_of_atoms": 0.56, "density_g_per_cm3": 11.76, "volume_Å3_per_atom": 12.49, "magnetic_order": "none", "formation_energy_with_spin_orbit_eV_per_atom": -0.801, "band_gap_with_spin_orbit_eV": 0.0, "states_at_fermi_level_with_spin_orbit_per_eV_per_atom": 0.24, "dimensions_of_bonding": 3, "is_polar": false, "nearest_neighbours_Å": {"Re–H": 1.95, "Re–N": 2.0, "Ac–N": 2.79}, "neighbours": {"Ac": "8 N at 2.79 Å, 4 H at 2.83 Å, 8 Re at 3.44 Å and 6 Ac (2 at 3.90 and 4 at 4.00 Å) [AcN₈H₄ cuboctahedron]", "Re": "2 H at 1.95 Å, 4 N at 2.00 Å and 8 Ac at 3.44 Å [ReH₂N₄ octahedron]", "N": "2 Re at 2.00 Å (180° apart) and 4 Ac at 2.79 Å", "H": "2 Re at 1.95 Å (180° apart) and 4 Ac at 2.83 Å"}, "shortest_distances_of_other_pairs_Å": {"Re–Re": 3.9}, "lowest_mixture_of_other_formulas": [{"formula": "Ac2ReN4", "space_group": "P2_1/c", "share_of_atoms": 0.622, "formation_energy_eV_per_atom": -1.14, "structure_is_by_analogy": true}, {"formula": "NH3", "space_group": "P2_13", "share_of_atoms": 0.178, "formation_energy_eV_per_atom": -0.34, "structure_is_from": "the Materials Project"}, {"formula": "Re", "share_of_atoms": 0.111}, {"formula": "AcH3", "space_group": "Fm-3m", "share_of_atoms": 0.089, "formation_energy_eV_per_atom": -0.675, "structure_is_from": "the Materials Project"}], "energy_above_that_mixture_meV_per_atom": 13}, "structure": {"cell": {"a": 4.003, "c": 3.898}, "sites": [["Ac", "1a", 0, 0, 0], ["Re", "1d", 0.5, 0.5, 0.5], ["N", "2e", 0, 0.5, 0.5], ["H", "1c", 0.5, 0.5, 0]], "relaxed_in": "r²SCAN", "before_relaxation": {"source": "a calculated one from the Alexandria database", "space_group": "P4/mmm", "cell": {"a": 4.037, "c": 3.864}, "sites": [["Ac", "1a", 0, 0, 0], ["Re", "1d", 0.5, 0.5, 0.5], ["N", "2e", 0, 0.5, 0.5], ["H", "1c", 0.5, 0.5, 0]]}}, "notes_on_the_results": {"notes": ["Through its 8 N and 4 H, Ac shares faces with 6 Ac and 8 Re, and corners with 12 Ac. Through its 4 N and 2 H, Re shares faces with 8 Ac, and corners with 6 Re (Re–H/N–Re 180°).", "No lower state came from starting with parallel or opposed spins."]}, "run_times": {"relaxation_and_ground_state": ["The learned potential PET-MAD, first guess at the structure, which DFT may not use (5 atoms): 11 s on 4 vCPUs (Intel Xeon).", "Our DFT code, r²SCAN single point, 14 runs: from 5 s (5 atoms, 490 k-points, light settings) to 46 s (10 atoms, 320 k-points, spin-polarised, light settings) on 4 vCPUs (Intel Xeon), summing to 4.4 min.", "Our DFT code, r²SCAN relaxation, 2 runs (5 atoms): 48 s (588 k-points, 8 steps) and 55 s (1,296 k-points, 6 steps) on 4 vCPUs (Intel Xeon).", "Our DFT code, r²SCAN single point with band energies (5 atoms, 686 k-points, bands at 307 k-points): 15 s on 4 vCPUs (Intel Xeon).", "Our DFT code, r²SCAN single point with density of states (5 atoms, 288 k-points, 2,304-point k-mesh for the density of states): 7 s on 4 vCPUs (Intel Xeon).", "Our DFT code, r²SCAN+SOC single point with density of states (5 atoms, 288 k-points, 2,304-point k-mesh for the density of states): 28 s on 16 vCPUs (Intel Xeon).", "Together these used 34 vCPU-minutes."]}}